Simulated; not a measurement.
{"formula": "Ba2Y3S6", "space_group": "C2/m", "property": "optical response and colour of a metal", "method": {"name": "r²SCAN+rVV10", "program": "dft", "known_error": "In our tests on 21 metals, its reflectance near 633 nm missed the measured one by 4 percentage points in the median, but by 19 to 28 in copper, TiN and AuAl₂, and in an earlier test by 38 in VN."}, "notes": ["The spectrum is that of independent particles, without local fields or spin–orbit coupling. The free electrons' damping isn't calculated, but taken as 0.1 eV. The transitions between bands are smeared by 0.1 eV, and their lifetimes, which would smooth peaks and dips, are left out.", "A reflectance is a flat surface's at normal incidence, and the colour is that of its mirror reflection in daylight. They and ε are means over polarisations. The film is free-standing and has that mean ε, and the sunlight is AM1.5G. The sphere is far smaller than the wavelength, and a value for a range is a mean over photon energy.", "The lowest plasmon is taken as the first energy at which ε₁ rises through zero with an ε₂ under 2, or under 5 if that zero is sharp. The strongest peak of energy loss can lie far higher."], "structure": {"cell": {"a": 6.944, "b": 12.008, "c": 7.588, "beta": 107.63}, "sites": [["Ba", "4g", 0, 0.1674, 0], ["Y", "2c", 0, 0, 0.5], ["Y", "4h", 0, 0.3352, 0.5], ["S", "4i", 0.2624, 0, 0.2889], ["S", "8j", 0.2354, 0.1671, 0.7087]], "relaxed_in": "r²SCAN+rVV10", "starting_structure": "a calculated one from the Alexandria database"}, "values": {"unscreened_plasma_energy_of_free_electrons_eV": 2.57, "least_unscreened_plasma_energy_over_polarisations_eV": 2.41, "polarisation_of_plasmon_and_onset": "in the direction in which the crystal conducts best", "lowest_plasmon_eV": 1.19, "interband_onset_eV": null, "width_of_clear_window_above_plasmon_eV": 2.17, "reflectance_percent": {"450 nm": 16, "550 nm": 12, "633 nm": 10, "650 nm": 10}, "permittivity_at_633_nm": {"ε1": 3.7, "ε2": 0.46}, "interband_ε2": {"0.5 eV": 1.3, "0.75 eV": 0.34, "1 eV": 0.12, "1.25 eV": 0.05, "1.5 eV": 0.21, "2 eV": 0.36, "3 eV": 0.2, "5 eV": 3.6}, "colour_CIELAB": {"L*": 41, "a*": -1, "b*": -8, "C*": 8}, "sunlight_absorbed_by_an_opaque_piece_percent": 75, "daylight_through_a_10_nm_film_percent": 93, "width_of_hyperbolic_range_eV": 0.0, "absorption_of_a_small_sphere_in_water_um2_per_um3": {"400 to 700 nm": 1.3, "700 to 1350 nm": 12}, "mean_interband_ε2_from_800_to_2500_nm": 0.28}, "ground_state": {"method": "r²SCAN+rVV10", "program": "dft", "energy_above_hull_meV_per_atom": 39, "magnetic_order": "none"}, "notes_on_the_results": {"notes": ["The free electrons' plasma energy is 2.57 eV (2.7 nearly perpendicular to the bc plane, 2.5 along b and 2.4 at 9° from c). The plasmon is given for light polarised in the direction in which the crystal conducts best. With the transitions between bands, the lowest plasmon lies at 1.19 eV, where that polarisation's ε₁ rises through zero and ε₂, with the free electrons' part, is 0.46.", "Up to 8 eV, the mean ε₂ of the transitions between bands has local peaks of 0.38 at 1.9 eV, 4.8 at 4.0 eV and 7.8 at 6.4 eV. For light polarised in the direction in which the crystal conducts best, the ε₂ of the transitions between bands is already over 1 at 0.3 eV, the lowest energy that is looked at, so no onset is given. But it falls under 1 higher up. Counting only energies below 5 eV, it stays there longest from 0.40 eV, and that stretch ends at 3.37 eV. It stays under 1 from the plasmon up to 3.37 eV, which is a clear window of 2.17 eV.", "Between 0.5 and 5 eV, a small sphere of it in water absorbs with its most prominent peak at 0.95 eV, where its cross-section for each volume is 80 μm² per μm³ and ε is −3.4 + 0.94i for the polarisation that absorbs most. The sphere's plasmon needs ε₁ near −3.5 and a small ε₂.", "From 7.42 eV to 7.56 eV, ε₁ is negative for one polarisation and positive for another, and that is the widest of several such stretches. But to count as hyperbolic it has to be larger in size than ε₂ in both, and no such range is 0.05 eV wide. Within that stretch it comes nearest at 7.50 eV, where ε is −0.50 + 6.7i along b and 0.57 + 7.9i nearly perpendicular to the ab plane."]}, "run_times": {"this_property": ["r²SCAN+rVV10 single point with independent-particle optics (11 atoms, 192 k-points, 108 empty bands): 22 min on 16 vCPUs (AMD EPYC)."]}}